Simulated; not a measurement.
{"formula": "CoInF5", "space_group": "C2/c", "property": "altermagnetism and spin splitting", "method": {"name": "r²SCAN+U (U = 2.3 eV on Co)", "program": "dft", "known_error": "Its classing of a given order agreed with a second analysis for all 137 antiferromagnets in our tests, so it is as sure as the calculated order and structure."}, "notes": ["These values belong to the calculated collinear order, which may well not be the real one, and another order would have others.", "The remaining notes are on the crystal's structure and ground state.", "In our tests on five chlorides and bromides, the gap in r²SCAN with a U was up to 1.5 eV too narrow. We have tested no fluoride, whose gap may be several eV too narrow.", "r²SCAN+U can choose the wrong magnetic order, or give one to a crystal that really has none."], "caution": "Some of these results are doubtful; see the notes after them.", "structure": {"cell": {"a": 8.71, "b": 6.543, "c": 7.299, "beta": 113.6}, "sites": [["Co", "4a", 0, 0, 0], ["In", "4e", 0, 0.4513, 0.25], ["F", "4e", 0, 0.1237, 0.25], ["F", "8f", 0.015, 0.3152, 0.9618], ["F", "8f", 0.2469, 0.0408, 0.6348]], "relaxed_in": "r²SCAN+U (U = 2.3 eV on Co)", "starting_structure": "a calculated one from the Alexandria database"}, "values": {"is_altermagnet": false, "largest_spin_moment_within_a_sphere_μB": 2.63, "best_other_order_less_best_altermagnet_meV_per_magnetic_atom": -0.2}, "ground_state": {"method": "r²SCAN+U", "program": "dft", "energy_above_hull_meV_per_atom": 32, "magnetic_order": "antiferromagnetic"}, "notes_on_the_results": {"notes": ["In the calculated order, spins are opposed in all of the Co–Co pairs at 3.65 Å. The real crystal's pattern can be another.", "It isn't an altermagnet, since a translation takes one spin's atoms to the other's, which makes the two spins' bands the same at every k-point. Of the orders that were searched, the best altermagnet lies within 0.5 meV per Co of it, which is too close to rank. That compares the best order of each sort on the structure and k-points of the search's rougher runs, and so leaves out what each gains by relaxing."]}}